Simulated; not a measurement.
{"formula": "KTl2UTe4", "space_group": "P2/m", "property": "band gap", "method": {"name": "HSE06, without phonons or spin–orbit coupling", "program": "dft", "known_error": "In our tests HSE06 left no gap in two magnets that are measured to have one of about 1 eV or more."}, "notes": ["The calculation keeps the crystal's symmetry, so it could miss a gap that needs orbitals or charges to order, or atoms to pair.", "The remaining notes are on the crystal's structure and ground state.", "A partly filled 5f shell has several states in r²SCAN, and a calculation can end in one that is up to 0.1 eV per atom above the lowest, with another gap and another ranking of the magnetic orders. In our tests, r²SCAN's volumes for metals with moments on uranium ran from 4% too small to 7% too large.", "DFT can miss strong correlation in the 5f bands of uranium, so the real states at the Fermi level may be quite different.", "r²SCAN+rVV10 can give a metal moments that are too large, or that the real one lacks, and can choose the wrong order."], "caution": "The crystal's structure or ground state is in some doubt; see the notes after the results.", "values": {"band_gap_eV": 0.0}, "structure": {"cell": {"a": 8.331, "b": 4.485, "c": 8.086, "beta": 107.47}, "sites": [["K", "1a", 0, 0, 0], ["Tl", "1f", 0, 0.5, 0.5], ["Tl", "1g", 0.5, 0, 0.5], ["U", "1e", 0.5, 0.5, 0], ["Te", "2m", 0.2856, 0, 0.7769], ["Te", "2n", 0.2867, 0.5, 0.2407]], "relaxed_in": "r²SCAN+rVV10", "starting_structure": "a calculated one from the Alexandria database"}, "ground_state": {"method": "r²SCAN+rVV10", "program": "dft", "energy_above_hull_meV_per_atom": 70, "band_gap_eV": 0.0, "band_gap_with_spin_orbit_eV": 0.0, "magnetic_order": "ferromagnetic", "kind_of_order_is_decided_in_this_method": false}, "notes_on_the_results": {"notes": ["Neither spin has a gap at the Fermi level in HSE06.", "The remaining notes are on the crystal's structure and ground state.", "The ground state's moments on uranium are the spins alone, without the orbital moments that spin–orbit coupling brings. The real moments on uranium, and their order, may be quite different, and in many such metals they vanish.", "The magnetic order is undecided, since the states that were compared may fill their orbitals differently."]}, "run_times": {"this_property": ["HSE06 single point with band energies, 2 runs (8 atoms, 54 k-points, bands at 6 k-points, spin-polarised): 15 to 26 min each on 16 vCPUs (Intel Xeon).", "PBEsol+U single point, 3 runs (8 atoms, 12 k-points, spin-polarised): 14 s to 2.1 min each on 4 vCPUs (Intel Xeon), summing to 4.3 min.", "PBEsol+U search for the lowest filling of the orbitals (8 atoms, 12 k-points, spin-polarised, light settings): 2.5 min on 4 vCPUs (Intel Xeon).", "Together these used 11 vCPU-hours."]}}